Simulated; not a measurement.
{"formula": "Ti4Mn2N", "space_group": "Fd-3m", "property": "vacancy", "of": {"defect": "Mn vacancy", "charge": 0}, "method": {"name": "r²SCAN supercell, relaxed in a fixed cell", "program": "dft", "known_error": "In 25 pure metals the vacancy's energy was 0.3 eV from the measured one on average and up to 1.1 eV off; no alloy or metallic compound was checked, and of magnetic compounds only two oxides, whose O vacancies were 0.3 and 0.9 eV too high."}, "notes": ["It is in a ferrimagnetic supercell of 56 atoms that repeats every 8.1 Å.", "In the compound the chemical potential of Mn is at most its element's, and wherever it is lower, the vacancy costs less by as much.", "The remaining notes are on the crystal's structure and ground state.", "r²SCAN can give a metal moments that are too large, or that the real one lacks, and can choose the wrong order."], "structure": {"origin_choice": 2, "cell": {"a": 11.491}, "sites": [["Ti", "16c", 0, 0, 0], ["Ti", "48f", 0.4415, 0.125, 0.125], ["Mn", "32e", 0.2093, 0.2093, 0.2093], ["N", "16d", 0.5, 0.5, 0.5]], "relaxed_in": "r²SCAN", "starting_structure": "a guess, made by putting other elements into a known structure and scaling its cell"}, "values": {"formation_energy_with_its_atom_put_in_its_element_eV": 1.2, "the_same_with_no_atom_moved_eV": 1.96, "element_as": "antiferromagnetic δ-Mn (space group Im-3m, lower in r²SCAN than its usual form)", "change_of_net_moment_muB": -0.7}, "ground_state": {"method": "r²SCAN", "program": "dft", "energy_above_hull_meV_per_atom": 34, "magnetic_order": "ferrimagnetic"}, "notes_on_the_results": {"notes": ["Relaxing moves the nearest atoms: 6 Ti by between 0.46 Å inwards and 0.05 Å outwards; 3 Mn by 0.12 Å outwards on average. The distances that shorten by 0.4 Å or more, to under 3.6 Å, are 2 Ti–Ti from 4.06 to 3.38 Å and 1 Ti–Ti from 4.06 to 3.51 Å.", "A learned potential (PET-OMat) gave DFT its first guess, and found no other low minimum by pushing the atoms around this vacancy. From the undistorted crystal, DFT reached the same energy."]}, "run_times": {"this_property": ["The learned potential PET-OMat, relaxations of a supercell with a vacancy (55 atoms, 1 defect position): 35 s on 16 vCPUs (AMD EPYC).", "r²SCAN relaxation in a fixed cell, 3 runs (25 k-points, spin-polarised): from 75 s (56 atoms, 4 steps) to 3.6 min (55 atoms, 5 steps) on 16 vCPUs, summing to 7.7 min.", "r²SCAN single point, 3 runs (spin-polarised): from 49 s (55 atoms, 25 k-points) to 8.8 min (28 atoms, 392 k-points) on 16 vCPUs, summing to 17 min.", "r²SCAN single point (28 atoms, 50 k-points, spin-polarised): 46 s on 4 vCPUs (Intel Xeon).", "Together these used 6.7 vCPU-hours.", "Its runs, timed or not, include those on the perfect crystal, but not any shared ones behind its element's energy."]}}